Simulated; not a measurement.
{"formula": "Ca2NH", "space_group": "Fd-3m", "property": "Seebeck coefficient against doping and temperature", "of": {"carriers": "holes"}, "method": {"name": "Boltzmann equation at a constant relaxation time, on HSE06's bands with spin–orbit coupling, as our own script fitted them to its levels and r²SCAN's", "program": "The DFT code and BoltzTraP2 26.3.1", "known_error": "In our only tests with gaps over 1 eV in r²SCAN, on three oxides and TiCoSb, whose gaps reach 2.2 eV, it fell short of all 14 measured coefficients, typically by a third."}, "notes": ["BoltzTraP2 interpolated the bands from 42 k-points that symmetry leaves distinct, and misses further points near the edges by about 2 meV.", "Each mass is that of one parabolic band with as many holes and the same conductivity or Seebeck coefficient.", "While one sign of carrier conducts, the coefficient depends on how the relaxation time changes with energy, and not on its length. The second set of values has scattering in proportion to the density of states, which in doped crystals missed measurements by more, nearly always falling short, and sometimes had the wrong sign.", "Doping only moves the Fermi level in the static crystal's bands, which is crude at 10²¹ per cm³. Phonon drag and polarons are left out, and whether the crystal can be so doped or so heated isn't calculated.", "The remaining notes are on the crystal's structure and ground state.", "The gap in r²SCAN is typically 20 to 30% too narrow, by our tests."], "caution": "Some of these results are doubtful; see the notes after them.", "structure": {"origin_choice": 2, "cell": {"a": 10.061}, "sites": [["Ca", "32e", 0.238, 0.238, 0.238], ["N", "16c", 0, 0, 0], ["H", "16d", 0.5, 0.5, 0.5]], "relaxed_in": "r²SCAN", "starting_structure": "a measured one, of the deuterated compound, from the Crystallography Open Database"}, "values": {"net_doping_per_cm3": [1e+18, 1e+19, 1e+20, 1e+21], "seebeck_coefficient_microvolt_per_K": {"300 K": [759, 561, 363, 168], "600 K": [835, 636, 438, 243], "900 K": [885, 686, 488, 292]}, "seebeck_coefficient_with_scattering_by_density_of_states_microvolt_per_K": {"300 K": [716, 518, 321, 134], "600 K": [801, 603, 405, 211], "900 K": [864, 665, 467, 273]}, "conductivity_over_relaxation_time_1e18_per_ohm_m_s": {"300 K": [0.0068, 0.068, 0.67, 6.0], "600 K": [0.0042, 0.042, 0.42, 3.9], "900 K": [0.0031, 0.031, 0.31, 3.0]}, "fermi_level_below_the_valence_band_top_eV": {"300 K": [-0.17, -0.11, -0.05, 0.01], "600 K": [-0.41, -0.29, -0.17, -0.04], "900 K": [-0.66, -0.48, -0.3, -0.12]}, "conductivity_mass_in_electron_masses": {"300 K": [4.1, 4.1, 4.2, 4.7], "600 K": [6.7, 6.7, 6.7, 7.2], "900 K": [9.0, 9.0, 9.1, 9.5]}, "seebeck_mass_in_electron_masses": {"300 K": [7.8, 7.8, 7.8, 7.3], "600 K": [7.0, 7.0, 7.0, 6.9], "900 K": [6.9, 6.9, 6.9, 6.9]}, "highest_power_factor_over_relaxation_time_1e10_W_per_m_K2_s": {"300 K": 17, "600 K": 23, "900 K": 25}, "doping_at_that_power_factor_per_cm3": {"300 K": 8e+20, "600 K": 1e+21, "900 K": 1e+21}, "seebeck_coefficient_at_that_power_factor_microvolt_per_K": {"300 K": 184, "600 K": 243, "900 K": 292}, "gap_of_these_bands_eV": 2.44}, "ground_state": {"method": "r²SCAN", "program": "dft", "energy_above_hull_meV_per_atom": 0, "magnetic_order": "none"}, "notes_on_the_results": {"notes": ["The bands are r²SCAN's, corrected by a fit to HSE06's own levels at 34 k-points. Near the edges the fit misses a point that is left out of it by about 2 meV, on average.", "The bands have a gap of 2.44 eV, against a gap of 1.92 eV in r²SCAN with spin–orbit coupling.", "Within 0.3 eV of their top, the valence bands have maxima at L (4 valleys), at Γ (one valley, shared by 2 bands, 0.03 eV lower) and at Γ (one valley, shared by 3 bands, 0.19 eV lower). Valleys with a barrier of under 15 meV between them count as one.", "The highest power factor is sought among the dopings of 10¹⁷ to 10²¹ per cm³ that give the coefficient the carriers' own sign, and leave the Fermi level within 0.5 eV of the gap. At 600 and 900 K it is still rising at one of those limits."]}, "run_times": {"this_property": ["r²SCAN+SOC single point with band energies, 4 runs (16 atoms, 4×4×4 k-mesh): from 6 s (bands at 3 k-points) to 13 s (bands at 45 k-points) on 16 vCPUs, summing to 38 s.", "Gaussian-process model of a hybrid's correction to the bands, 3 runs: 1 to 2 s each on 4 vCPUs (AMD EPYC), summing to 5 s.", "HSE06+SOC single point with band energies, 2 runs (16 atoms, 16 k-points, light settings): 97 s (bands at 18 k-points) and 2.0 min (bands at 13 k-points) on 16 vCPUs (Intel Xeon).", "BoltzTraP2, band interpolation and Boltzmann transport (16 atoms, 14 bands, 42 irreducible k-points): 6 s on 4 vCPUs (AMD EPYC).", "BoltzTraP2, band interpolation and search for valleys (16 atoms, 14 bands, 42 irreducible k-points): 3 s on 4 vCPUs (AMD EPYC).", "Together these used 69 vCPU-minutes."]}}